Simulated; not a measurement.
{"formula": "FeRhSb4", "space_group": "P-1", "property": "altermagnetism and spin splitting", "method": {"name": "r²SCAN", "program": "dft", "known_error": "Its classing of a given order agreed with a second analysis for all 137 antiferromagnets in our tests, so it is as sure as the calculated order and structure."}, "notes": ["These values belong to the calculated collinear order, which may well not be the real one, and another order would have others.", "In the calculated order, spins are opposed in all of the Fe–Fe pairs at 3.37 Å and in none at 3.57 Å. The real crystal's pattern can be another.", "The values leave out spin–orbit coupling.", "The remaining notes are on the crystal's structure and ground state.", "r²SCAN puts the magnetic metals Cr, Fe and Co too low in energy beside many of their compounds, so one that has been made can seem unstable, most of all where that element is among its competing phases.", "r²SCAN can give a metal moments that are too large, or that the real one lacks, and can choose the wrong order."], "values": {"is_altermagnet": false, "largest_spin_moment_within_a_sphere_μB": 1.9}, "structure": {"cell": {"a": 6.57, "b": 6.674, "c": 6.688, "alpha": 62.6, "beta": 89.82, "gamma": 89.92}, "sites": [["Fe", "2i", 0.0008, 0.2514, 0.2372], ["Rh", "2i", 0.5, 0.275, 0.7221], ["Sb", "2i", 0.1371, 0.1563, 0.6388], ["Sb", "2i", 0.1378, 0.6446, 0.1608], ["Sb", "2i", 0.3566, 0.6633, 0.6666], ["Sb", "2i", 0.3601, 0.145, 0.1409]], "relaxed_in": "r²SCAN", "starting_structure": "a calculated one, made by putting other elements into a structure from the Materials Project or the Crystallography Open Database and relaxing it with the learned potential PET-OMat"}, "ground_state": {"method": "r²SCAN", "program": "dft", "energy_above_hull_meV_per_atom": 90, "magnetic_order": "antiferromagnetic"}, "notes_on_the_results": {"notes": ["It isn't an altermagnet, since a translation takes one spin's atoms to the other's, which makes the two spins' bands the same at every k-point. None of the orders that were searched is one.", "The remaining notes are on the crystal's structure and ground state.", "The crystal's relaxation began in space group P2/m with 6 atoms in the primitive cell, and didn't keep that symmetry."]}}